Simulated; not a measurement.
{"formula": "Sr2Ta2O7", "space_group": "Cmc2_1", "property": "point defect", "of": {"defect": "O vacancy", "site": ["O", "4a", 0, 0.2954, 0.2471]}, "method": {"name": "r²SCAN supercell at one k-point, searched from several starting structures in PBEsol, corrected for its size, and set against HSE06's band edges", "program": "VASP 6.6.1, with our DFT code for the band edges and the permittivity, and pydefect 0.10.1 for the correction", "known_error": "Seven anion vacancies' levels were 0.6 eV from measured ones on average; formation energies were 0.5 eV off for Schottky and Frenkel pairs, nearly all in halides, and a like calculation of neutral oxygen vacancies was 0.8 eV off."}, "notes": ["The band edges are HSE06's, by our DFT code, 4.5 eV apart. Aligned by the mean electrostatic potential, HSE06's valence-band top lies 0.72 eV below r²SCAN's, and its conduction-band bottom 0.26 eV above r²SCAN's, whose gap is 3.48 eV with the supercell's settings. These values leave out spin–orbit coupling, which narrows the ground state's gap by 0.04 eV. Unless it is said below, a deep level stays put while those edges move, so its depth changes by that edge's shift.", "The remaining notes are on the crystal's structure and ground state.", "In a wide-gap oxide of Ti, V, Nb, Ta, Mo or W, the gap in r²SCAN is typically 0 to 15% below the measured edge of absorption, by our tests."], "caution": "Some of these results are doubtful; see the notes after them.", "values": {"stable_charges": null, "transition_levels": null, "formation_energy_with_fermi_level_at_valence_band_top_eV": null, "formation_energy_with_fermi_level_in_mid_gap_eV": null}, "structure": {"cell": {"a": 3.959, "b": 27.291, "c": 5.7}, "sites": [["Sr", "4a", 0, 0.0533, 0], ["Sr", "4a", 0, 0.2133, 0.4838], ["Ta", "4a", 0, 0.3402, 0.4919], ["Ta", "4a", 0, 0.4449, 0.9975], ["O", "4a", 0, 0.0471, 0.501], ["O", "4a", 0, 0.1494, 0.998], ["O", "4a", 0, 0.292, 0.7234], ["O", "4a", 0, 0.2954, 0.2471], ["O", "4a", 0, 0.3985, 0.7513], ["O", "4a", 0, 0.403, 0.2668], ["O", "4a", 0, 0.4979, 0.7413]], "relaxed_in": "r²SCAN", "starting_structure": "a calculated one from the Materials Project"}, "ground_state": {"method": "r²SCAN", "program": "our DFT code", "energy_above_hull_meV_per_atom": 0, "magnetic_order": "none"}, "notes_on_the_results": {"notes": ["Charges from +2 to 0 were calculated, in a supercell of 88 atoms whose images lie 9.8 Å apart. There, at one mean-value k-point, away from Γ, VASP relaxed seven defect structures with PBEsol, and then, with r²SCAN, the best at each charge that the defect held. A relaxation stops, often at its first step in the second functional, once it is predicted to gain under 4 meV more in the first or 8 meV in the second, and that gain is counted. One that runs out of steps may have up to 50 meV left. The size correction (after Kumagai and Oba) uses a static permittivity of 19 to 154 by axis. Of three sites it is on the one that is lowest at a charge of +2, by 0.60 and 0.67 eV in PBEsol. Its other charges were started only there, and on another site its levels may differ. Of the seven sites that O has, only three were calculated.", "The defect's levels aren't settled, since the perfect crystal itself gains by the distortion that the defect sets off.", "What follows is what came out all the same, and none of it is settled. Started from the distortion around one of the defect's states, the perfect supercell falls by 0.11 eV in PBEsol, and each state's energy may hold a gain of that kind. As the Fermi level rises through the gap, the defect's charge goes from +2 to +1, then 0. (+2/+1) lies 3.87 eV above the valence-band top and 0.59 eV below the conduction-band bottom: its electron traps itself on a single Ta (one with 5 O neighbours). That comes from the closed shell's own orbital, counted from the band edge, which avoids the self-interaction that spreads such a carrier. This level moves with that edge, so HSE06's shift is no part of its depth. (+1/0) isn't settled: at a charge of 0, a further electron may well be held like the one before it, but this method can't show by how much. It isn't known whether the defect can turn negative.", "At a charge of +2, its nearest Ta (at first 1.86 Å away) moves about 0.3 Å outwards. At a charge of +1 the defect has the trapped electron. 60% of its orbital is on one Ta, with 8% on one O nearby. The Ta's 5 bonds to O, of 1.85 to 2.05 Å, change by between −0.03 and +0.16 Å. The Ta moves 0.21 Å relative to those neighbours.", "At a charge of 0 it can rearrange, but the best such structure that was found misses being stable by 0.06 eV where it comes nearest: its nearest Ta (at first 1.86 Å away) moves about 0.1 Å outwards.", "Formation energy, not settled: −2.15 eV with the Fermi level in mid-gap (−6.61 eV at the valence-band top and 1.71 eV or less at the conduction-band bottom), under the conditions of growth that favour the defect most, with a chemical potential, counted from the element at 0 K, of −4.68 eV for O, in equilibrium with elemental Ta and solid Sr₅Ta₄O₁₅ from the Materials Project. Under the conditions that favour it least, it costs 3.58 eV more. Where the energy is below zero, the defect would form until it had moved the Fermi level.", "At a charge of +1 the defect can capture a hole from the valence-band top, which frees 3.87 eV. Its luminescence isn't settled, since its levels aren't, so these numbers are only for information. The atoms then move, by 4.1 amu^½ Å in mass-weighted distance, and give 1.38 eV to phonons, so the emission peaks at 2.48 eV. Of that relaxation, 0.43 eV is the correction for the cell's size, mostly for the ions' polarisation beyond it. The motion and its forces are only those within the cell. By the forces that set off that motion, the phonons' mean energy is 61 meV, and so the Huang–Rhys factor is 23. That makes the band 0.68 eV wide at half its height in the cold, and 0.75 eV at 300 K. The two states' parabolas cross 1.1 eV up, which is the classical barrier to capture without light. Any error in HSE06's gap passes into these energies.", "These further numbers aren't settled. By r²SCAN's own states, at +2, +1 and 0, without the trapped one, (+1/0) lies 0.12 eV below the conduction-band bottom."]}, "run_times": {"this_property": ["Our DFT code, r²SCAN single point (22 atoms, 40 k-points): 19 s on 4 vCPUs (AMD EPYC).", "Our DFT code, r²SCAN single point (22 atoms, 160 k-points): 15 s on 16 vCPUs (AMD EPYC).", "Our DFT code, HSE06 single point with band energies (22 atoms, 36 k-points, bands at 4 k-points): 2.0 min on 16 vCPUs (AMD EPYC).", "Our DFT code, r²SCAN single point with band energies (22 atoms, 100 k-points, bands at 4 k-points): 32 s on 4 vCPUs (AMD EPYC).", "Our DFT code, r²SCAN DFPT Γ-point phonons, permittivity and Born charges with their ground state (22 atoms, 40 k-points, further k-points of its own for the field's response): 89 s on 16 vCPUs (AMD EPYC).", "Our DFT code, r²SCAN DFPT Γ-point phonons with their ground state (22 atoms, 189 k-points): 2.6 min on 16 vCPUs (AMD EPYC).", "pydefect, finite-size charge corrections, 11 runs: 2 to 9 s each on 4 vCPUs, summing to 39 s.", "Its runs, timed or not, include those on the perfect crystal, and any on an element, but not those behind its hull of competing phases."]}}